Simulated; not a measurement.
{"formula": "Ag2Zn4Al3", "space_group": "C2/m", "property": "relaxed structure and formation energy", "method": {"name": "r²SCAN", "program": "dft", "known_error": "On alloys and other crystals with few anions or none in our tests, it missed measured formation enthalpies by 0.05 eV per atom and volumes by 1.5% on average. Its competing phases and elements may have used any of our builds. Put on one zero, their energies agreed within 0.13 meV per atom in nine of ten, but about one magnetic run in fifty ended in another state."}, "notes": ["A learned potential took the relaxation's first steps, and DFT finished it. No distortion of lower symmetry was looked for, except any that an order of spins or orbitals brings, so the crystal may be unstable against one.", "The hull is built from a list of measured and predicted phases of these elements, in the same method. Most of those were relaxed by a learned potential and then loosely by DFT, which in a few left the potential's cell as it was.", "In our tests the cohesive energies of 22 transition metals missed by 0.4 eV per atom on average, and a compound carries its elements' errors in proportion.", "The states at the Fermi level are averaged over about 0.1 eV.", "A label such as Zn1 counts that element's sites, in the structure's order.", "The formation energy is relative to fcc Ag, hcp Zn and fcc Al.", "Our list of phases has no other structure of this formula, so none was compared."], "structure": {"cell": {"a": 14.586, "b": 2.924, "c": 6.696, "beta": 97.51}, "sites": [["Ag", "4i", 0.3331, 0, 0.9474], ["Zn", "4i", 0.28, 0, 0.3425], ["Zn", "4i", 0.45, 0, 0.3047], ["Al", "2a", 0, 0, 0], ["Al", "4i", 0.1044, 0, 0.3845]], "relaxed_in": "r²SCAN", "before_relaxation": {"source": "a calculated one from the Alexandria database", "space_group": "C2/m", "cell": {"a": 14.91, "b": 2.961, "c": 6.712, "beta": 97}, "sites": [["Ag", "4i", 0.3334, 0, 0.9493], ["Zn", "4i", 0.2807, 0, 0.3418], ["Zn", "4i", 0.4509, 0, 0.3084], ["Al", "2a", 0, 0, 0], ["Al", "4i", 0.1066, 0, 0.3791]]}}, "values": {"formation_energy_eV_per_atom": 0.027, "energy_above_hull_meV_per_atom": 59, "cohesive_energy_eV_per_atom": 2.46, "band_gap_eV": 0.0, "states_at_fermi_level_per_eV_per_atom": 0.28, "unenhanced_sommerfeld_coefficient_mJ_per_K2_per_mol_of_atoms": 0.66, "density_g_per_cm3": 6.55, "volume_Å3_per_atom": 15.73, "magnetic_order": "none", "dimensions_of_bonding": 3, "is_polar": false, "nearest_neighbours_Å": {"Zn–Zn": 2.53, "Zn–Al": 2.61, "Ag–Zn": 2.75}, "neighbours": {"Ag": "4 Zn (1 at 2.75, 2 at 2.79 and 1 at 2.85 Å), 4 Al (2 at 2.82 and 2 at 2.91 Å) and 4 Ag (2 at 2.92 and 2 at 2.99 Å)", "Zn1": "5 Zn (1 at 2.53, 2 at 2.80 and 2 at 2.92 Å), 3 Al (1 at 2.61 and 2 at 2.74 Å) and 3 Ag (2 at 2.79 and 1 at 2.85 Å)", "Zn2": "4 Zn (1 at 2.53, 1 at 2.82 and 2 at 2.92 Å), 6 Al (2 at 2.68, 2 at 2.69 and 2 at 2.74 Å) and 1 Ag at 2.75 Å", "Al1": "4 Zn at 2.69 Å, 4 Al (2 at 2.81 and 2 at 2.92 Å) and 4 Ag at 2.82 Å [cuboctahedron]", "Al2": "7 Zn (1 at 2.61, 2 at 2.68 and 4 at 2.74 Å), 3 Al (1 at 2.81 and 2 at 2.92 Å) and 2 Ag at 2.91 Å [anticuboctahedron]"}, "lowest_mixture_of_other_formulas": [{"formula": "AgZn2", "space_group": "Fd-3m", "share_of_atoms": 0.667, "formation_energy_eV_per_atom": -0.048, "structure_is_by_analogy": true}, {"formula": "Al", "share_of_atoms": 0.333}], "energy_above_that_mixture_meV_per_atom": 59}, "notes_on_the_results": {"notes": ["No lower state came from starting with parallel spins."]}, "run_times": {"relaxation_and_ground_state": ["The learned potential PET-MAD, first guess at the structure, which DFT may not use (9 atoms): 13 s on 4 vCPUs (AMD EPYC).", "r²SCAN single point, 2 runs (9 atoms): 10 s (80 k-points, spin-polarised) and 11 s (240 k-points, light settings) on 4 vCPUs.", "r²SCAN single point, 3 runs (9 atoms): from 7 s (240 k-points, spin-polarised, light settings) to 10 s (756 k-points) on 16 vCPUs (AMD EPYC), summing to 25 s.", "r²SCAN relaxation, 2 runs (9 atoms): 11 s (320 k-points, 6 steps) and 20 s (756 k-points, 5 steps) on 16 vCPUs (AMD EPYC).", "r²SCAN single point with band energies (9 atoms, 360 k-points, bands at 414 k-points): 11 s on 16 vCPUs (AMD EPYC).", "Together these used 20 vCPU-minutes."]}}